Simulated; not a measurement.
{"property": "how strain changes a hop's barrier", "host": "rock-salt ZrN", "formula": "ZrN", "defect": "Pt on a site of Zr paired with a vacancy of Zr", "symbol": "Pt_Zr–v_Zr", "method": "Plane-wave PAW DFT, in a supercell of 128 sites with 4×4×4 k-points, Methfessel–Paxton smearing of 0.2 eV and the defect's own symmetry, at 0 K and without vibrations, dispersion or spin–orbit coupling. The starts are the lowest form and the highest saddle of the lowest path for long-range travel that a search with elastic bands had found in r²SCAN, without strain and with an older build. That path keeps the vacancy within 4.6 Å of the guest. PBEsol relaxed the atoms to 0.005 eV/Å without strain, and to 0.01 at each strain of the series. The saddle, to twice those forces, came from a minimum-mode search on 2×2×2 k-points that tested its curvature and order once but not its ends, and was mostly followed by relaxations across that mode and our own Newton steps along it. r²SCAN and RPBE each moved the atoms again, without strain. Each method has its own lattice and elastic constants, and its cutoff's middle is 510 eV in PBEsol, 570 eV in r²SCAN and 510 eV in RPBE. Each relaxed cell was searched for lower electronic states of that symmetry. A strained one starts from the unstrained structure and magnetic order, so another form may come lower under strain. Dipoles come from the stress less the perfect supercell's, averaged over the defect's own symmetry.", "known_error": "This kind missed its check against measurements. The main methods missed five measured migration volumes, all small and four of them in metals, by 93% of their mean size on average, and one in its sign. PBEsol came within 15% on average of ten activation volumes of diffusion in Cu, Ag, Au and Al, but those are mostly the vacancy's formation. Five interstitials' anisotropies at rest in bcc metals came within 4% on average, though four were measured only as one range. No compound or saddle's anisotropy was checked. The k-mesh suits the barrier and the migration volume, in which its error mostly cancels, but is coarse for each state's own relaxation volume and dipole. ", "definitions": "Strain and stress are positive in tension. The conventional cell's a lies along x and its b in the plane of x and y, and tensors are listed as xx, yy, zz, yz, xz and xy. The elastic dipole is minus the formation energy's slope in the strain, with the atoms' chemical potentials fixed. The relaxation volume is that energy's slope in the pressure, where 1 Å³ is 6.24 meV/GPa. It's the crystal's change of volume at a fixed number of sites. An atom's listed neighbours are only its nearest, and may leave out bonds that are over about a tenth longer. So these volumes and the series leave out the new site that a vacancy's atom may take elsewhere, which its formation volume and enthalpy would include. The barrier is the saddle's energy over the lowest form's, which needn't lie beside it, and leaves out the defect's formation. The migration dipole is the saddle's less the mean over the lowest form's orientations, and a positive migration volume means that pressure raises the barrier. Under biaxial strain the crystal is a film on the named plane with a free face, and under uniaxial stress a bar along the named direction with free sides, both by linear elasticity. Slopes are for the printed orientation under each equivalent plane or direction. The series takes at each sign the one that lowers the energy most, as if the defect could turn, and does so for the form and the saddle separately, so it gives the easiest copy of this hop, which needn't be enough for long-range travel. The barrier's slopes hold only while a strain splits the lowest form's orientations by less than kT.", "notes": ["The series changes the barrier by more than the margin at which the search met another saddle on this path. No such rival was strained, so at the larger strains this needn't be the barrier to travel."], "host_crystal": {"space_group": "Fm-3m", "a_b_c_Å": {"PBEsol": [4.552, 4.552, 4.552], "r²SCAN": [4.586, 4.586, 4.586], "RPBE": [4.619, 4.619, 4.619]}, "volume_per_atom_Å3": {"PBEsol": 11.79, "r²SCAN": 12.06, "RPBE": 12.32}, "bulk_modulus_GPa": {"PBEsol": 269, "r²SCAN": 262, "RPBE": 237}, "elastic_constants_in_PBEsol_GPa": {"C11": 582, "C12": 112, "C44": 124}}, "lowest_form": {"structure_in_PBEsol": {"point_group_within_0.04_Å": "mm2", "in_words": "One Pt lies between the sites, with 2 N at 1.98 Å. A site of Zr, which in the perfect crystal has 6 neighbours at a mean 2.28 Å, is empty, with 6 N at 2.38 to 2.51 Å from its middle. A site of Zr, which in the perfect crystal has 6 neighbours at a mean 2.28 Å, is empty, with 6 N at 2.36 to 2.47 Å from its middle.", "nearest_atoms_Å": ["Pt -0.24 -0.24 0.00", "N 1.48 -1.20 0.00", "N -1.20 1.48 0.00", "N 3.62 1.26 0.00", "N 1.26 3.62 0.00", "N -1.04 -3.40 0.00", "N -3.40 -1.04 0.00", "N 1.28 1.28 2.40", "N 1.28 1.28 -2.40", "N -1.05 -1.05 2.41", "N -1.05 -1.05 -2.41"]}, "Bader_charges_and_volumes_in_PBEsol": "Pt -0.04 e and 19.4 Å³; the perfect host's N -1.87 e and 12.0 Å³; the perfect host's Zr +1.87 e and 11.6 Å³", "elastic_dipole_eV": {"PBEsol": [4.6, 4.6, 3.2, 0.0, 0.0, 0.1], "r²SCAN": [5.0, 5.0, 4.8, 0.0, 0.0, -0.2], "RPBE": [5.2, 5.2, 5.1, 0.0, 0.0, 0.0]}, "relaxation_volume_Å3": {"PBEsol": 2.4, "r²SCAN": 3.0, "RPBE": 3.5}}, "saddle": {"structure_in_PBEsol": {"point_group_within_0.04_Å": "1", "in_words": "One Pt has 2 N at 2.05 to 2.06 Å, and lies 0.73 Å from a site of Zr, which in the perfect crystal has 6 neighbours at a mean 2.28 Å. One Zr lies between the sites, with 3 N at 1.98 to 2.10 Å. A site of Zr, which in the perfect crystal has 6 neighbours at a mean 2.28 Å, is empty, with 1 N at 2.19 Å, 4 N at 2.35 to 2.37 Å and 1 N at 2.53 Å from its middle. A site of Zr, which in the perfect crystal has 6 neighbours at a mean 2.28 Å, is empty, with 6 N at 2.27 to 2.51 Å from its middle. The host's other largest moves are N by 0.42 Å.", "nearest_atoms_Å": ["Pt 0.75 1.93 1.28", "Zr 0.06 -0.23 -0.54", "N 0.97 -1.13 0.97", "N 0.74 1.34 3.25", "N 0.74 3.90 0.68", "N -1.64 -0.83 -1.60", "N 0.68 1.46 -1.62", "N -1.56 1.33 0.56", "N 0.73 -3.12 -1.48", "N 3.02 -0.85 -1.49", "N 0.72 -0.83 -3.83", "N -1.53 -0.85 3.11", "N -1.53 -3.19 0.77", "N -3.90 -0.86 0.76"]}, "Bader_charges_and_volumes_in_PBEsol": "Pt -0.19 e and 17.2 Å³; Zr +2.08 e and 12.7 Å³", "elastic_dipole_eV": {"PBEsol": [6.6, 11.2, 12.4, -3.9, 7.8, -1.9], "r²SCAN": [8.0, 11.9, 12.9, -4.6, 7.5, -2.1], "RPBE": [8.6, 12.2, 12.7, -3.8, 6.9, -2.1]}, "relaxation_volume_Å3": {"PBEsol": 6.0, "r²SCAN": 6.7, "RPBE": 7.6}}, "hop": {"largest_moves_between_its_ends": "Pt by (1.0, 1.4, 0.6) Å and Zr by (-0.9, 0.8, 1.2) Å", "barrier_eV": {"PBEsol": 3.24, "r²SCAN": 3.27, "RPBE": 3.01}, "migration_dipole_eV": {"PBEsol": [2.5, 7.1, 8.3, -3.9, 7.8, -1.9], "r²SCAN": [3.1, 6.9, 8.0, -4.6, 7.5, -2.1], "RPBE": [3.5, 7.0, 7.6, -3.8, 6.9, -2.1]}, "migration_volume_Å3": {"PBEsol": 3.5, "r²SCAN": 3.7, "RPBE": 4.1}, "slopes_of_the_barrier": {"meV_per_%_of_biaxial_strain": {"(0 0 1)": {"PBEsol": -63, "r²SCAN": -66, "RPBE": -72}, "(0 1 0)": {"PBEsol": -81, "r²SCAN": -81, "RPBE": -80}, "(1 0 0)": {"PBEsol": -144, "r²SCAN": -136, "RPBE": -131}}, "meV_per_%_of_strain_under_uniaxial_stress": {"[1 0 0]": {"PBEsol": 0, "r²SCAN": -5, "RPBE": -8}, "[0 1 0]": {"PBEsol": -53, "r²SCAN": -50, "RPBE": -51}, "[0 0 1]": {"PBEsol": -68, "r²SCAN": -62, "RPBE": -57}}}, "classical_rates_with_an_assumed_prefactor_of_1e13_per_s": {"at_400_°C": {"log10_of_hops_per_s": {"PBEsol": -11.2, "r²SCAN": -11.5, "RPBE": -9.5}, "factor_at_1_GPa_of_pressure": {"PBEsol": 0.68, "r²SCAN": 0.67, "RPBE": 0.65}, "range_of_the_methods_in_decades": 1.9}}}, "agreement_of_the_methods": "Each of the defect's volumes and slopes has 3 methods. Of the 9 that aren't close to zero, they differ on the sign of 1 (the uniaxial slope for the barrier on [1 0 0]), and their range is a median 13% of the largest size.", "series_in_PBEsol": {"hydrostatic_pressure": {"volume_change_%": [-1.5, 0.0, 1.5], "pressure_GPa": [4.17, 0.0, -3.89], "lowest_form": {"mean_distance_from_Pt_to_its_2_nearest_N_Å": [1.971, 1.975, 1.979], "mean_distance_from_an_empty_site_of_Zr_to_its_neighbours_Å": [2.404, 2.421, 2.44]}, "saddle": {"mean_distance_from_Pt_to_its_2_nearest_N_Å": [2.055, 2.057, 2.059], "mean_distance_from_an_empty_site_of_Zr_to_its_neighbours_less_any_that_has_left_its_site_Å": [2.333, 2.35, 2.367]}, "barrier_eV": [3.326, 3.237, 3.147]}, "biaxial_strain_on_(0 0 1)_unless_another_is_named": {"strain_%": [-2.0, -1.0, 0.0, 1.0, 2.0], "stress_GPa": [-14.84, -6.95, 0.0, 6.1, 11.43], "volume_change_per_unit_strain": 1.61, "lowest_form": {"plane": ["(0 1 0)", "(0 1 0)", null, "(0 0 1)", "(0 0 1)"], "mean_distance_from_Pt_to_its_2_nearest_N_Å": [1.983, 1.978, 1.975, 1.993, 2.01], "mean_distance_from_an_empty_site_of_Zr_to_its_neighbours_Å": [2.381, 2.401, 2.421, 2.438, 2.455]}, "saddle": {"plane": ["(0 0 1)", "(0 0 1)", null, "(1 0 0)", "(1 0 0)"], "mean_distance_from_Pt_to_its_2_nearest_N_Å": [2.061, 2.061, 2.057, 2.072, 2.089], "mean_distance_from_an_empty_site_of_Zr_to_its_neighbours_less_any_that_has_left_its_site_Å": [2.317, 2.332, 2.35, 2.367, 2.383]}, "barrier_eV": [3.313, 3.29, 3.237, 3.085, 2.893]}, "uniaxial_stress_along_[1 0 0]_unless_another_is_named": {"strain_%": [-1.0, 0.0, 1.0], "stress_GPa": [-5.77, 0.0, 5.15], "volume_change_per_unit_strain": 0.68, "lowest_form": {"direction": ["[0 0 1]", null, "[1 0 0]"], "mean_distance_from_Pt_to_its_2_nearest_N_Å": [1.985, 1.975, 1.983], "mean_distance_from_an_empty_site_of_Zr_to_its_neighbours_Å": [2.411, 2.421, 2.429]}, "saddle": {"direction": ["[1 0 0]", null, "[0 0 1]"], "mean_distance_from_Pt_to_its_2_nearest_N_Å": [2.066, 2.057, 2.064], "mean_distance_from_an_empty_site_of_Zr_to_its_neighbours_less_any_that_has_left_its_site_Å": [2.341, 2.35, 2.357]}, "barrier_eV": [3.235, 3.237, 3.165]}}, "run_times": ["PBEsol relaxation and search for lower states of the perfect supercell, in the DFT code (128 atoms): 78 s on 32 vCPUs (AMD EPYC).", "PBEsol relaxation and search for lower states, in the DFT code (127 atoms): 862 s on 32 vCPUs (Intel Xeon).", "PBEsol relaxations and searches for lower states under strain of the perfect supercell, in the DFT code, 6 runs (128 atoms): 150 to 630 s each on 32 vCPUs (AMD EPYC, Intel Xeon).", "PBEsol relaxations and searches for lower states under strain, in the DFT code, 3 runs (127 atoms): 890 to 2,747 s each on 32 vCPUs (AMD EPYC, Intel Xeon).", "PBEsol saddle search, in the DFT code (127 atoms): 815 s on 32 vCPUs (Intel Xeon).", "PBEsol saddle search and search for lower states, in the DFT code (127 atoms): 702 s on 32 vCPUs (AMD EPYC).", "PBEsol saddle searches and searches for lower states under strain, in the DFT code, 3 runs (127 atoms): 1,260 to 3,332 s each on 32 vCPUs (AMD EPYC).", "r²SCAN relaxation and search for lower states of the perfect supercell, in the DFT code (128 atoms): 92 s on 32 vCPUs (AMD EPYC).", "r²SCAN relaxation and search for lower states, in the DFT code (127 atoms): 1,239 s on 32 vCPUs (Intel Xeon).", "r²SCAN saddle search and search for lower states, in the DFT code (127 atoms): 1,843 s on 32 vCPUs (AMD EPYC).", "RPBE relaxation and search for lower states of the perfect supercell, in the DFT code (128 atoms): 78 s on 32 vCPUs (Intel Xeon).", "RPBE relaxation and search for lower states, in the DFT code (127 atoms): 331 s on 32 vCPUs (AMD EPYC).", "RPBE saddle search and search for lower states, in the DFT code (127 atoms): 1,574 s on 32 vCPUs (Intel Xeon)."]}